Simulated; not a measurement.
{"formula": "MnAuZn2", "space_group": "I-4m2", "property": "magnetic moments under pressure", "method": {"name": "r²SCAN, from cells of slightly less and more volume with the shape and atoms relaxed, at 0 K", "program": "dft", "known_error": "In our tests of r²SCAN on three strongly magnetic metals, the net moment's fall with pressure was within 12% of the measured one in two of them, but three times too small in YFe₂, and in 29 crystals whose d ln m/d ln V was 1 or more, another meta-GGA found no magnetic order in half, and typically differed by a factor of two in the rest."}, "notes": ["The values leave out spin–orbit coupling.", "The remaining notes are on the crystal's structure and ground state.", "r²SCAN can give a metal moments that are too large, or that the real one lacks, and can choose the wrong order."], "values": {"log_moment_slope_with_log_volume": 0.41, "hydrostatic_bulk_modulus_GPa": 113}, "structure": {"cell": {"a": 4.049, "c": 7.344}, "sites": [["Mn", "2a", 0, 0, 0], ["Au", "2c", 0, 0.5, 0.25], ["Zn", "2b", 0, 0, 0.5], ["Zn", "2d", 0, 0.5, 0.75]], "relaxed_in": "r²SCAN", "starting_structure": "a calculated one from the Alexandria database"}, "ground_state": {"method": "r²SCAN", "program": "dft", "energy_above_hull_meV_per_atom": 33, "magnetic_order": "ferromagnetic"}, "notes_on_the_results": {"notes": ["With 2% less and more volume (steps of 0.02 in ln V), and the shape and atoms relaxed, in the same magnetic order, the pressure changes by +2.37 and −2.14 GPa, which is a bulk modulus of 113 GPa. Each 1% of volume changes a by 0.36% and c by 0.28%.", "The integral of the spin density's size, which is 1.13 μB per atom, changes by −0.83% when squeezed and by +0.80% when stretched, so d ln m/d ln V is 0.41. The net moment changes by −0.032 and +0.031 μB per formula unit."]}, "run_times": {"this_property": ["r²SCAN relaxation in a fixed cell, 7 runs (4 atoms, 3,456 k-points, spin-polarised, 1 step): 10 to 23 s each on 16 vCPUs, summing to 1.9 min."]}}